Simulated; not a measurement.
{"formula": "LaPd4CuZn2", "space_group": "R-3m", "property": "orbital make-up of the electronic states", "method": {"name": "r²SCAN, with Löwdin's projections of the states", "program": "our DFT code", "known_error": "In our tests on 61 crystals, our DFT code and VASP agreed within 0.05 eV on a centre and 1 point on a share nine times in ten, but another choice of orbitals often changes a share by 10 to 60% of itself, and typically moves a centre by 0.1 eV, or by 0.3 for an early metal's d and 0.7 for a metal's p."}, "notes": ["Our DFT code projects the states on free atoms' orbitals, made orthogonal by Löwdin's method, and our own script averages over energy, so counts and shares are approximate.", "A shell's centre is the mean energy of the middle 80% of its filled states, over all its element's atoms, and its marks are the means around their 10% and 90% points. Its count includes its share of the bonds, so a formally empty shell has one too.", "In our tests against measurement (in arXiv:1505.05245 and arXiv:2007.11150), r²SCAN put the d states of Zn and Cd 1.6 to 3.2 eV too high.", "Energies are from the Fermi level, and states are counted down to −12 eV, or −17 for La 5d and Zn 3d. A shell may have gaps between its marks, so its centre is a mean and needn't be a level. Weight in a distant band can pull a mark far out, and the centre too.", "Densities of states are of both spins, and are converged to about 5%, except beside narrow peaks and in dips. Those at the Fermi level are averaged over about 0.1 eV, so beside a steep edge they take in its tail.", "The d shell of La is wide enough to take in part of the neighbours' states, so its weight in the filled states and at the Fermi level can be too high.", "The f shell of La is empty in the free atom, so its count is mixed in from other states, and its weight in the filled states and at the Fermi level depends much on the projection."], "caution": "Some of these results are doubtful; see the notes after them.", "structure": {"cell": {"a": 4.263, "c": 25.832}, "sites": [["La", "3a", 0, 0, 0], ["Pd", "6c", 0, 0, 0.1303], ["Pd", "6c", 0, 0, 0.4026], ["Cu", "3b", 0, 0, 0.5], ["Zn", "6c", 0, 0, 0.233]], "relaxed_in": "r²SCAN", "starting_structure": "a calculated one from the Alexandria database"}, "values": {"filled_shells": {"La 5d": {"electrons_per_atom": 2.1, "centre_eV": -2.36, "lower_mark_eV": -5.1, "upper_mark_eV": -0.3}, "La 4f": {"electrons_per_atom": 0.2, "centre_eV": -2.16, "lower_mark_eV": -4.2, "upper_mark_eV": -0.3}, "Pd 4d": {"electrons_per_atom": 9.5, "centre_eV": -3.19, "lower_mark_eV": -4.9, "upper_mark_eV": -1.7}, "Cu 3d": {"electrons_per_atom": 9.8, "centre_eV": -2.56, "lower_mark_eV": -4.2, "upper_mark_eV": -1.5}, "Zn 3d": {"electrons_per_atom": 10.0, "centre_eV": -7.33, "lower_mark_eV": -7.5, "upper_mark_eV": -6.7}}, "states_at_the_fermi_level_per_eV_per_atom": 0.43, "mean_states_per_eV_per_atom_in_ranges_from_the_fermi_level": {"−1.5 to 0 eV": 0.41, "−0.3 to 0 eV": 0.42, "0 to 0.3 eV": 0.44, "0 to 1.5 eV": 0.46}, "shares_at_the_fermi_level_percent": {"La 5d": 28, "Pd 4d": 19, "Cu 3d": 4, "La 4f": 3, "Zn 3d": 1, "the rest": 46}, "states_at_the_fermi_level_per_eV_per_atom_of_its_element": {"La 5d": 0.98, "La 4f": 0.097, "Pd 4d": 0.16, "Cu 3d": 0.13, "Zn 3d": 0.009}}, "ground_state": {"method": "r²SCAN", "program": "our DFT code", "energy_above_hull_meV_per_atom": 85, "magnetic_order": "none"}, "notes_on_the_results": {"notes": ["Within 1.5 eV of the Fermi level the density of states, per eV and atom and averaged over about 0.1 eV, is highest (1.74) at the lower end of that range. Within 1.5 eV of the Fermi level it is lowest (0.24) at −0.45 eV.", "The rest of the states lies in shells that aren't named, such as most elements' outer s, or in no orbital, as between the atoms. At the Fermi level it is so large that the named shells are a poor description. Most metals' empty p shells aren't projected on, so their neighbours' counts and shares take in part of that weight."]}, "run_times": {"this_property": ["Our DFT code, r²SCAN single point with density of states (8 atoms, 10×10×10 k-mesh, 18×18×18 k-mesh for the density of states): 67 s on 16 vCPUs (Intel Xeon)."]}}